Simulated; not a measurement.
{"formula": "NbFe6Ge6", "space_group": "P6/mmm", "property": "Raman spectrum", "method": {"name": "harmonic modes at Γ, from force constants by displacements in r²SCAN", "program": "The DFT code, with our own scripts for the modes and their symmetries", "known_error": "In our tests on 8 metals, half of 23 measured Raman lines were met within 2.1%, but three were 13 to 15% off."}, "notes": ["Only a few kinds of bond are examined in naming a mode's motion, so it may also stretch others.", "The lines' areas aren't calculated.", "Scattering by magnons is left out.", "The k-points can move a metal's low modes far: in our tests a denser mesh raised one by half in one metal, and made a large imaginary one real in another.", "The remaining notes are on the crystal's structure and ground state.", "r²SCAN puts the magnetic metals Cr, Fe and Co too low in energy beside many of their compounds, so one that has been made can seem unstable, most of all where that element is among its competing phases.", "r²SCAN can give a metal moments that are too large, or that the real one lacks, and can choose the wrong order."], "caution": "Some of these results are doubtful; see the notes after them.", "values": {"lines_allowed_by_symmetry": 8, "strongest_line_cm-1": null, "strongest_line_percent_of_area": null, "strongest_line_efficiency_1e-9_per_cm_per_sr": null, "total_efficiency_1e-9_per_cm_per_sr": null, "lines": [{"frequency_cm-1": 117, "symmetry": "E1g", "kinetic_energy_and_motion": "Fe 60%, Ge 40%"}, {"frequency_cm-1": 140, "symmetry": "E2g", "kinetic_energy_and_motion": "Ge 83%, Fe 17%"}, {"frequency_cm-1": 174, "symmetry": "E2g", "kinetic_energy_and_motion": "Ge 99%"}, {"frequency_cm-1": 180, "symmetry": "E1g", "kinetic_energy_and_motion": "Fe 54%, Ge 46%; stretches Fe–Ge"}, {"frequency_cm-1": 189, "symmetry": "A1g", "kinetic_energy_and_motion": "Ge 95%"}, {"frequency_cm-1": 241, "symmetry": "A1g", "kinetic_energy_and_motion": "Fe 95%; stretches Fe–Ge"}, {"frequency_cm-1": 263, "symmetry": "E1g", "kinetic_energy_and_motion": "Fe 86%; stretches Fe–Ge"}, {"frequency_cm-1": 283, "symmetry": "E2g", "kinetic_energy_and_motion": "Fe 82%, Ge 18%; stretches Fe–Ge"}], "optical_modes_by_where_symmetry_allows_them": {"Raman": "2A1g + 3E1g + 3E2g", "infrared": "4A2u + 5E1u", "neither Raman nor infrared": "3B1g + B1u + B2g + B2u + E2u"}}, "structure": {"cell": {"a": 5.017, "c": 8.115}, "sites": [["Nb", "1a", 0, 0, 0], ["Fe", "6i", 0.5, 0, 0.2497], ["Ge", "2c", "1/3", "2/3", 0], ["Ge", "2d", "1/3", "2/3", 0.5], ["Ge", "2e", 0, 0, 0.333]], "relaxed_in": "r²SCAN", "starting_structure": "a calculated one from the Materials Project"}, "ground_state": {"method": "r²SCAN", "program": "dft", "energy_above_hull_meV_per_atom": 11, "magnetic_order": "antiferromagnetic"}, "notes_on_the_results": {"notes": ["In r²SCAN the crystal has no gap, so any laser would be in resonance.", "A separate calculation of its harmonic spectrum, by frozen waves, found no imaginary mode at its own wavevectors."]}, "run_times": {"this_property": ["r²SCAN finite-difference Γ-point phonons with their ground state (13 atoms, 600 k-points, spin-polarised): 19 min on 16 vCPUs (AMD EPYC)."]}}